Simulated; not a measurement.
{"formula": "SiH2Br2", "space_group": "Fdd2", "property": "band gap", "method": {"name": "HSE06, without phonons or spin–orbit coupling, but for the values that name the coupling", "program": "dft", "known_error": "In our tests on crystals of molecules or rare-gas atoms, HSE06's gap was 2 to 4.6 eV narrower than our G₀W₀'s and 3.8 narrower than one measured band gap, though 0.3 above one edge of absorption."}, "notes": ["HSE06's band edges were sought on its k-mesh, at points where the ground state's bands lie at or near their edges, and where its own levels pointed to a narrower gap. So a place that symmetry doesn't fix is usually taken from those bands, and is only rough.", "Coordinates of k are in the reciprocal axes of the conventional cell."], "caution": "The crystal's structure or ground state is in some doubt; see the notes after the results.", "structure": {"cell": {"a": 13.23, "b": 15.356, "c": 4.506}, "sites": [["Si", "8a", 0, 0, 0], ["H", "16b", 0.01, 0.0806, 0.8262], ["Br", "16b", 0.1127, 0.2373, 0.5308]], "relaxed_in": "r²SCAN+rVV10", "starting_structure": "a calculated one, made by putting other elements into a structure from the Materials Project or the Crystallography Open Database and relaxing it with the learned potential PET-OMat"}, "values": {"band_gap_eV": 5.84, "gap_type": "indirect", "valence_top_at": "Γ", "conduction_bottom_at": "near k = (0.53, 0, 0)", "least_direct_gap_eV": 5.89, "least_direct_gap_at": "near k = (0.53, 0, 0)", "band_gap_with_spin_orbit_eV": 5.78}, "ground_state": {"method": "r²SCAN+rVV10", "program": "dft", "energy_above_hull_meV_per_atom": 13, "band_gap_eV": 5.07, "magnetic_order": "none"}, "notes_on_the_results": {"notes": ["At their nearest, the two edges' k-points lie 0.25 Å⁻¹ apart.", "The gap with spin–orbit coupling is HSE06's, less the 0.06 eV that the coupling takes from the gap in r²SCAN on this structure.", "The remaining notes are on the crystal's structure and ground state.", "The crystal's relaxation moved far from the starting structure.", "The crystal lies 13 meV per atom above another structure of this formula, one from our own calculations in space group Ama2."]}, "run_times": {"this_property": ["HSE06 single point with band energies (10 atoms, 24 k-points, bands at 3 k-points): 12 s on 16 vCPUs (Intel Xeon).", "r²SCAN single point, 2 runs (10 atoms): 8 s (45 k-points) and 19 s (192 k-points) on 4 vCPUs (Intel Xeon).", "r²SCAN single point with band energies, 2 runs (10 atoms, 45 k-points): 17 s (bands at 36 k-points) and 22 s (bands at 73 k-points) on 4 vCPUs (Intel Xeon).", "r²SCAN+SOC single point with band energies (10 atoms, 45 k-points, with a search for the band edges over many further k-points): 29 s on 16 vCPUs (Intel Xeon).", "Together these used 15 vCPU-minutes.", "Of these, the runs added for a study of the band edges with spin–orbit coupling (methods run: r²SCAN, r²SCAN+SOC) used 12 vCPU-minutes.", "A calculation may also rest on runs that weren't added for it."]}}